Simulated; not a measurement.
{"formula": "BaPtGa3", "space_group": "Cmcm", "property": "orbital make-up of the electronic states", "method": {"name": "r²SCAN, with Löwdin's projections of the states", "program": "our DFT code", "known_error": "In our tests on 61 crystals, our DFT code and VASP agreed within 0.05 eV on a centre and 1 point on a share nine times in ten, but another choice of orbitals often changes a share by 10 to 60% of itself, and typically moves a centre by 0.1 eV, or by 0.3 for an early metal's d and 0.7 for a metal's p."}, "notes": ["Our DFT code projects the states on free atoms' orbitals, made orthogonal by Löwdin's method, and our own script averages over energy, so counts and shares are approximate.", "A shell's centre is the mean energy of the middle 80% of its filled states, over all its element's atoms, and its marks are the means around their 10% and 90% points. Its count includes its share of the bonds, so a formally empty shell has one too.", "Energies are from the Fermi level, and states are counted down to −12 eV, or −17 for Ba 5p, Ga 4s and Ga 4p. A shell may have gaps between its marks, so its centre is a mean and needn't be a level. Weight in a distant band can pull a mark far out, and the centre too.", "Densities of states are of both spins, and are converged to about 5%, except beside narrow peaks and in dips. Those at the Fermi level are averaged over about 0.1 eV, so beside a steep edge they take in its tail.", "The rest of the states lies in shells that aren't named, such as most elements' outer s, or in no orbital, as between the atoms. Most metals' empty p shells aren't projected on, so their neighbours' counts and shares take in part of that weight.", "The empty d shell of Ba is projected on for the shares, and not for the counts.", "The d shell of Ba is wide enough to take in part of the neighbours' states, so its weight at the Fermi level can be too high.", "These states are calculated without spin–orbit coupling, which would split Ba 5p and Pt 5d."], "values": {"filled_shells": {"Ba 5p": {"electrons_per_atom": 5.9, "centre_eV": -13.16, "lower_mark_eV": -13.4, "upper_mark_eV": -11.5}, "Pt 5d": {"electrons_per_atom": 9.1, "centre_eV": -3.27, "lower_mark_eV": -4.8, "upper_mark_eV": -2.0}, "Ga 4s": {"electrons_per_atom": 1.2, "centre_eV": -6.05, "lower_mark_eV": -9.0, "upper_mark_eV": -1.7}, "Ga 4p": {"electrons_per_atom": 2.2, "centre_eV": -3.0, "lower_mark_eV": -8.5, "upper_mark_eV": -0.4}}, "states_at_the_fermi_level_per_eV_per_atom": 0.34, "mean_states_per_eV_per_atom_in_ranges_from_the_fermi_level": {"−1.5 to 0 eV": 0.48, "−0.3 to 0 eV": 0.38, "0 to 0.3 eV": 0.37, "0 to 1.5 eV": 0.35}, "shares_at_the_fermi_level_percent": {"Ga 4p": 52, "Ba 5d": 21, "Pt 5d": 13, "Ga 4s": 8, "the rest": 6}, "states_at_the_fermi_level_per_eV_per_atom_of_its_element": {"Ba 5d": 0.35, "Pt 5d": 0.23, "Ga 4s": 0.043, "Ga 4p": 0.29}}, "structure": {"cell": {"a": 6.499, "b": 10.626, "c": 6.272}, "sites": [["Ba", "4c", 0, 0.2561, 0.25], ["Pt", "4c", 0, 0.6112, 0.25], ["Ga", "4c", 0, 0.8534, 0.25], ["Ga", "8e", 0.2432, 0, 0]], "relaxed_in": "r²SCAN", "starting_structure": "a calculated one, made by putting other elements into a structure from the Materials Project or the Crystallography Open Database and relaxing it with the learned potential PET-OMat"}, "ground_state": {"method": "r²SCAN", "program": "our DFT code", "energy_above_hull_meV_per_atom": 0, "magnetic_order": "none"}, "notes_on_the_results": {"notes": ["Within 1.5 eV of the Fermi level the density of states, per eV and atom and averaged over about 0.1 eV, is highest (0.59) at −0.45 eV. Within 1.5 eV of the Fermi level it is lowest (0.22) at the upper end of that range."]}, "run_times": {"this_property": ["Our DFT code, r²SCAN single point with density of states, 2 runs (10 atoms, 294 k-points, 1,584-point k-mesh for the density of states): 30 to 33 s each on 16 vCPUs (AMD EPYC).", "Of these, the runs added for the analysis of the shells (methods run: r²SCAN) used 8.8 vCPU-minutes.", "Of these, the runs added for the analysis of the Fermi level (methods run: r²SCAN) used 8.0 vCPU-minutes.", "A calculation may also rest on runs that weren't added for it."]}}